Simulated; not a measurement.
{"formula": "CoGeS", "space_group": "P2_1/c", "property": "elastic stiffness", "method": {"name": "r²SCAN, from the stresses under strains of about 1% with the atoms relaxed, at 0 K", "program": "dft", "known_error": "In our tests of r²SCAN on semiconductors and insulators without moments, the bulk modulus was typically 6% from the measured one (167 crystals), and the shear modulus 4%, mostly too high (57)."}, "notes": ["The constants are the independent ones, in Voigt's notation, with x along a and y in the plane of a and b.", "The first three moduli are a polycrystal's, as Hill's means of Reuss's and Voigt's bounds, and they give the sound speeds and the Debye temperature. The hydrostatic bulk modulus is a single crystal's, in the limit of zero pressure. The minimum conductivity is Cahill's estimate of what vibrations alone would carry in the same solid fully disordered, at high temperature, and isn't the crystal's.", "An elastically stable crystal can still have unstable vibrations."], "caution": "The crystal's structure or ground state is in some doubt; see the notes after the results.", "structure": {"cell": {"a": 5.699, "b": 5.673, "c": 5.723, "beta": 112.07}, "sites": [["Co", "4e", 0.2082, 0.0106, 0.1983], ["Ge", "4e", 0.3555, 0.6344, 0.1257], ["S", "4e", 0.1534, 0.1296, 0.8191]], "relaxed_in": "r²SCAN", "starting_structure": "a calculated one from the Alexandria database"}, "values": {"bulk_modulus_GPa": 139, "shear_modulus_GPa": 103, "young_modulus_GPa": 247, "poisson_ratio": 0.2, "elastically_stable": true, "elastic_constants_GPa": {"C11": 283, "C12": 61.6, "C13": 61.4, "C22": 326, "C23": 54.8, "C33": 288, "C44": 102, "C55": 80.7, "C66": 115, "C15": 28.1, "C25": -15.6, "C35": -31.4, "C46": -23.5}, "density_g_per_cm3": 6.34, "hydrostatic_bulk_modulus_GPa": 138, "bulk_modulus_bounds_GPa": [138, 139], "shear_modulus_bounds_GPa": [97.7, 107], "universal_anisotropy_index": 0.5, "bulk_over_shear_modulus": 1.35, "young_moduli_along_x_y_z_GPa": [245, 303, 253], "linear_compressibilities_along_x_y_z_per_TPa": [2.43, 2.2, 2.6], "longitudinal_sound_speed_km_per_s": 6.59, "transverse_sound_speed_km_per_s": 4.02, "mean_sound_speed_km_per_s": 4.44, "debye_temperature_K": 545, "minimum_lattice_thermal_conductivity_W_per_m_K": 1.4}, "ground_state": {"method": "r²SCAN", "program": "dft", "energy_above_hull_meV_per_atom": 22, "magnetic_order": "none"}, "notes_on_the_results": {"notes": ["The remaining notes are on the crystal's structure and ground state.", "Learned potentials relaxed some other structures of this formula and put them higher, and DFT didn't calculate them, so one may still be lower.", "In r²SCAN, a gap as narrow as this crystal's is often half the real one, or less."]}, "run_times": {"this_property": ["r²SCAN relaxation in a fixed cell for the elastic constants, 8 runs (12 atoms, 12×12×12 k-mesh): from 2.9 min (4 steps) to 6.2 min (5 steps) on 16 vCPUs (AMD EPYC), summing to 35 min."]}}